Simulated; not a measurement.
{"formula": "Ti2Mo4Sn3C3", "space_group": "C2/c", "property": "relaxed structure and formation energy", "method": {"name": "r²SCAN", "program": "dft", "known_error": "On alloys and other crystals with few anions or none in our tests, it missed measured formation enthalpies by 0.05 eV per atom and volumes by 1.5% on average. Its competing phases and elements may have used any of our builds. Put on one zero, their energies agreed within 0.13 meV per atom in nine of ten, but about one magnetic run in fifty ended in another state."}, "notes": ["A learned potential took the relaxation's first steps, and DFT finished it. No distortion of lower symmetry was looked for, except any that an order of spins or orbitals brings, so the crystal may be unstable against one.", "The values with spin–orbit coupling rest on a further run, with no atom moved. All the others leave it out.", "The hull is built from a list of measured and predicted phases of these elements, in the same method. Most of those were relaxed by a learned potential and then loosely by DFT, which in a few left the potential's cell as it was.", "In our tests the cohesive energies of 22 transition metals missed by 0.4 eV per atom on average, and a compound carries its elements' errors in proportion.", "The states at the Fermi level are averaged over about 0.1 eV.", "A label such as Mo1 counts that element's sites, in the structure's order.", "Our list of phases has no other structure of this formula, so none was compared.", "r²SCAN puts grey tin, the reference for Sn, about 0.1 eV per atom too far below white tin, the metal (against the real difference in Mehl et al., arXiv:2010.07168). So a metal's formation energy can be about 0.1 eV too high for each Sn atom, as our fit to measured intermetallics also finds, with a wide scatter. That changes its energy above the hull only where elemental Sn is a competing phase."], "values": {"formation_energy_eV_per_atom": -0.28, "energy_above_hull_meV_per_atom": 101, "cohesive_energy_eV_per_atom": 5.66, "band_gap_eV": 0.0, "states_at_fermi_level_per_eV_per_atom": 0.6, "unenhanced_sommerfeld_coefficient_mJ_per_K2_per_mol_of_atoms": 1.41, "density_g_per_cm3": 8.17, "volume_Å3_per_atom": 14.76, "magnetic_order": "none", "formation_energy_with_spin_orbit_eV_per_atom": -0.279, "band_gap_with_spin_orbit_eV": 0.0, "states_at_fermi_level_with_spin_orbit_per_eV_per_atom": 0.6, "dimensions_of_bonding": 3, "is_polar": false, "nearest_neighbours_Å": {"Mo–C": 2.12, "Ti–C": 2.14, "Mo–Sn": 2.92}, "neighbours": {"Ti": "3 C at 2.14 Å, 8 Mo at 2.85 to 3.21 Å, 3 Sn at 2.93 Å and 1 Ti at 2.94 Å", "Mo1 and Mo2": "3 C at 2.12 to 2.15 Å, 5 Mo (2 at 2.79 and 3 at 3.18 to 3.21 Å), 4 Ti at 2.85 to 3.21 Å and 3 Sn at 2.92 to 2.94 Å", "Sn1 and Sn2": "2 Ti at 2.93 Å, 4 Mo at 2.92 to 2.94 Å and 6 Sn at 3.13 to 3.30 Å", "C1 and C2": "4 Mo at 2.12 to 2.15 Å and 2 Ti at 2.14 Å [CMo₄Ti₂ octahedron, angles 81 to 98°]"}, "lowest_mixture_of_other_formulas": [{"formula": "Ti2MoC3", "space_group": "P6_3/mmc", "share_of_atoms": 0.5, "formation_energy_eV_per_atom": -0.761, "structure_is_from": "our own calculations"}, {"formula": "Mo", "share_of_atoms": 0.25}, {"formula": "Sn", "share_of_atoms": 0.25}], "energy_above_that_mixture_meV_per_atom": 101}, "structure": {"cell": {"a": 9.549, "b": 5.531, "c": 13.791, "beta": 103.32}, "sites": [["Ti", "8f", 0.0571, 0.0842, 0.9156], ["Mo", "8f", 0.1098, 0.4183, 0.0783], ["Mo", "8f", 0.2234, 0.4152, 0.4217], ["Sn", "4e", 0, 0.5716, 0.25], ["Sn", "8f", 0.1724, 0.0892, 0.249], ["C", "4c", 0.25, 0.25, 0], ["C", "8f", 0.0806, 0.2436, 0.4998]], "relaxed_in": "r²SCAN", "before_relaxation": {"source": "a calculated one from the Open Quantum Materials Database", "space_group": "C2/c", "cell": {"a": 9.571, "b": 5.54, "c": 13.906, "beta": 103.25}, "sites": [["Ti", "8f", 0.0565, 0.0842, 0.9158], ["Mo", "8f", 0.1096, 0.4164, 0.0786], ["Mo", "8f", 0.2241, 0.4158, 0.4214], ["Sn", "4e", 0, 0.5726, 0.25], ["Sn", "8f", 0.1714, 0.087, 0.2492], ["C", "4c", 0.25, 0.25, 0], ["C", "8f", 0.0816, 0.2459, 0.4998]]}}, "notes_on_the_results": {"notes": ["Through its 3 C, Ti shares edges with 1 Ti and 2 Mo, and corners with 1 Ti (Ti–C–Ti 180°) and 8 Mo. Through its 3 C, each Mo shares edges with 1 Ti and 2 Mo, and corners with 4 Ti and 5 Mo (Mo–C–Mo 96 to 180°). That count leaves out Sn.", "The formation energy is relative to ω-Ti (lower in r²SCAN than its usual form), bcc Mo, grey Sn and graphite.", "No lower state came from starting with parallel or opposed spins."]}, "run_times": {"relaxation_and_ground_state": ["The learned potential PET-MAD, first guess at the structure, which DFT may not use (24 atoms): 17 s on 4 vCPUs (Intel Xeon).", "r²SCAN single point, 13 runs: from 9 s (24 atoms, 30 k-points, spin-polarised) to 51 s (24 atoms, 96 k-points, spin-polarised, light settings) on 16 vCPUs, summing to 5.6 min.", "r²SCAN relaxation (24 atoms, 120 k-points, 6 steps): 50 s on 16 vCPUs (Intel Xeon).", "r²SCAN single point with band energies (24 atoms, 144 k-points, bands at 164 k-points): 66 s on 16 vCPUs (Intel Xeon).", "r²SCAN single point with density of states (24 atoms, 54 k-points, 432-point k-mesh for the density of states): 12 s on 16 vCPUs (AMD EPYC).", "r²SCAN+SOC single point with density of states (24 atoms, 54 k-points, 432-point k-mesh for the density of states): 47 s on 16 vCPUs (AMD EPYC).", "Together these used 2.3 vCPU-hours."]}}